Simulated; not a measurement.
{"formula": "TbMnO3", "space_group": "Pnma", "property": "relaxed structure and ground state", "method": {"name": "SCAN", "program": "VASP 6.6.1", "in_general": "The crystal is relaxed with density functional theory in VASP, a plane-wave PAW code, using SCAN, a meta-GGA functional, with spin. DFT starts from a learned potential's guess (PET-MAD or PET-OMat) where that lies near the starting structure, and from the starting structure too where the guess goes far. A few collinear magnetic orders are tried wherever a moment survives, and the relaxation keeps the starting symmetry unless such an order lowers it. All this is at 0 K, for perfectly ordered crystals, without zero-point energy, spin–orbit coupling, a Hubbard U or long-range dispersion forces. VASP gives the energies, forces and stresses, and our own optimiser moves the atoms and the cell, with the stress corrected for the finite cutoff.", "caveats": ["Holding 4f in the core can leave false steps in formation energy against La and Lu, which keep it in the valence. We haven't measured them in SCAN. A frozen 4f shell overstates the lanthanides' contraction. In our r²SCAN tests against measured cells, insulators' volumes were typically 2% too large with Pr or Nd and 1 to 2% too small with Dy to Tm, against 0.5% too large with Y, La or Lu.", "Tb's filled 4f level can really lie above the anions' bands, and narrow the gap greatly. Tb₂O₃'s measured optical gap is 3.8 eV (quoted by Gillen et al., arXiv:1208.0503), while in our test HSE06 gave 5.1 with that shell frozen.", "Our PAW files hold the 4f electrons of Tb in the core, as those of a trivalent ion, so its 4f moments and levels are left out unless a method treats that shell by name."]}, "notes": ["Tb is calculated as trivalent, with its 4f electrons held in the core, so their moment and levels are left out.", "Holding 4f in the core can leave false steps in formation energy against La and Lu, which keep it in the valence. We haven't measured them in SCAN. A frozen 4f shell overstates the lanthanides' contraction. In our r²SCAN tests against measured cells, insulators' volumes were typically 2% too large with Pr or Nd and 1 to 2% too small with Dy to Tm, against 0.5% too large with Y, La or Lu. Tb's filled 4f level can really lie above the anions' bands, and narrow the gap greatly. Tb₂O₃'s measured optical gap is 3.8 eV (quoted by Gillen et al., arXiv:1208.0503), while in our test HSE06 gave 5.1 with that shell frozen."], "values": {"volume_Å3_per_atom": 11.25, "density_g_per_cm3": 7.73, "formation_energy_eV_per_atom": -3.054, "band_gap_eV": 1.36, "least_direct_gap_eV": 1.46, "magnetic_order_without_4f_moments": "antiferromagnetic", "net_spin_moment_without_4f_moments_μB_per_formula_unit": 0.0, "largest_atomic_spin_moment_without_4f_moments_μB": 3.14}, "structure": {"cell": {"a": 5.819, "b": 7.368, "c": 5.249}, "sites": [["Tb", "4c", 0.0828, 0.25, 0.4822], ["Mn", "4a", 0, 0, 0], ["O", "4c", 0.4652, 0.25, 0.611], ["O", "8d", 0.1721, 0.5534, 0.703]], "relaxed_in": "SCAN", "starting_structure": "a measured one from the Crystallography Open Database", "before_relaxation": {"space_group": "Pnma", "cell": {"a": 5.856, "b": 7.401, "c": 5.302}, "sites": [["Tb", "4c", 0.081, 0.25, 0.4836], ["Mn", "4a", 0, 0, 0], ["O", "4c", 0.4694, 0.25, 0.6083], ["O", "8d", 0.1733, 0.5523, 0.7085]]}}, "measured": ["Measured at an unlisted temperature: a = 5.856 Å, b = 7.401 Å and c = 5.302 Å (Blasco et al., Physical Review B 62, 5609, 2000; COD 1525688). The relaxed volume is 2.1% smaller. In the measured cell, the relaxed fractional coordinates put every atom within 0.04 Å of its measured place."], "notes_on_the_results": {"notes": ["Relaxed TbMnO₃: space group Pnma, 20 atoms in the primitive cell, 11.25 Å³ per atom, 7.73 g/cm³", "Neighbours: Tb has 8 O at 2.24 to 2.57 Å [1 more O at 3.19 Å]. Mn has 6 O (2 at 1.89, 2 at 1.94 and 2 at 2.22 Å) [MnO₆ octahedron, uneven bonds, angles 86 to 94°]. O1 has 2 Mn at 1.94 Å (143° apart) and 2 Tb at 2.24 and 2.33 Å. O2 has 2 Mn at 1.89 and 2.22 Å and 3 Tb (1 at 2.29, 1 at 2.51 and 1 at 2.57 Å). The shortest Tb–Mn distance is 3.05 Å, Mn–Mn 3.68 Å and Tb–Tb 3.80 Å.", "Formation energy: −3.054 eV per atom, from hcp Tb (space group P6_3/mmc, with weak ferromagnetic 5d moments in SCAN), antiferromagnetic δ-Mn (space group Im-3m, not its usual form) and O₂ molecules.", "Magnetism: antiferromagnetic, with no net moment. Spins are opposed in all of the Mn–Mn pairs at 3.68 Å and in half at 3.92 Å. The spins form (120) layers 1.6 Å apart, two up and two down. The pairs that O bridges at over 140° are Mn–O–Mn at 3.68 Å (143°), all opposed; and Mn–O–Mn at 3.92 Å (144°), half opposed. The moments within atomic spheres, whose radii are about 0.4 of each atom's shortest bond and so grow with it, are Mn ±3.14; O2 ±0.06 and ±0.02 μB. Tb's 4f moment is left out, since its 4f electrons are held in the core.", "This is the lowest state found from 17 collinear starts. On the structure relaxed from parallel spins, rougher runs with fewer k-points give the states these energies in meV per Mn, by the share of Mn–Mn pairs that are opposed: this order (all at 3.70 Å, half at 3.91 Å, none at 5.26 Å and all at 5.79 Å), −14.4; all at 3.70 Å, half at 3.91 Å, all at 5.26 Å and none at 5.79 Å, −12.8; all at 3.70 Å, none at 3.91 Å, none at 5.26 Å and none at 5.79 Å, −10.9; half at 3.70 Å, half at 3.91 Å, all at 5.26 Å and none at 5.79 Å, −6.7; parallel, 0; all at 3.70 Å, all at 3.91 Å, none at 5.26 Å and none at 5.79 Å, +2.2. With each relaxed and with the full k-points, this state lies 16.3 meV per Mn below parallel spins. The list leaves out further states, from −6.4 up.", "This order shifts atoms by up to 0.02 Å, which is averaged out in the structure above. Before that averaging, Mn has 6 O (4 at 1.89 to 1.94 and 2 at 2.20 to 2.24 Å).", "Band gap (SCAN): 1.36 eV, indirect. The least direct gap is 1.46 eV. That is in the zone of the magnetic cell, which is twice as large as the crystal's primitive cell and folds its bands."]}, "run_times": {"this_calculation": ["VASP, SCAN single point, 10 runs (20 atoms, spin-polarised, light settings): from 6.8 min (24 k-points) to 15 min (54 k-points) on 4 vCPUs (AMD EPYC), summing to 2.0 h.", "VASP, SCAN single point, 19 runs (spin-polarised): from 4.1 min (20 atoms, 36 k-points, light settings) to 43 min (40 atoms, 48 k-points) on 16 vCPUs, summing to 5.3 h.", "The learned potential PET-OMat, finite-difference Hessian to precondition DFT's relaxation, 5 runs: from 8 s (20 atoms) to 17 s (40 atoms) on 4 vCPUs, summing to 71 s.", "VASP, SCAN relaxation, 3 runs (spin-polarised): from 18 min (20 atoms, 48 k-points, 3 steps) to 67 min (40 atoms, 12 k-points, 6 steps) on 16 vCPUs (AMD EPYC), summing to 2.4 h.", "VASP, SCAN relaxation, 2 runs (spin-polarised): 27 min (20 atoms, 96 k-points, 5 steps) and 59 min (40 atoms, 16 k-points, 6 steps) on 32 vCPUs (AMD EPYC).", "VASP, SCAN single point with band energies (40 atoms, 48 k-points, bands at 82 k-points, spin-polarised): 48 min on 32 vCPUs (Intel Xeon).", "Together these used 203 vCPU-hours."]}}